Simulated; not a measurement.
{"formula": "Ba2Au6ZnBi", "space_group": "C2/m", "property": "plasma frequency and Fermi velocity", "method": {"name": "r²SCAN", "program": "The DFT code and BoltzTraP2 26.3.1", "known_error": "In our tests on 28 metals, its plasma frequencies missed the measured ones by 13% in the median and were mostly too high, most of all in the magnets Fe and FeSn, at 1.7 and 2.6 times the measured."}, "notes": ["BoltzTraP2 interpolated the bands from 1707 irreducible k-points. The sums over the Fermi surface are at 300 K, without spin–orbit coupling. The plasma frequency is Drude's, unscreened. All electrons are taken to have one mean free path λ, which isn't calculated. Correlations that make electrons heavier are left out."], "values": {"plasma_frequency_eV": 3.38, "rms_fermi_velocity_1e5_m_per_s": 5.97, "resistivity_times_mean_free_path_1e-16_ohm_m2": 28.4, "lowest_plasma_frequency_eV": 2.01, "highest_plasma_frequency_eV": 4.21, "resistivity_times_mean_free_path_along_best_axis_1e-16_ohm_m2": 19.3, "resistivity_times_mean_free_path_along_worst_axis_1e-16_ohm_m2": 57.9}, "structure": {"cell": {"a": 13.564, "b": 5.59, "c": 9.54, "beta": 133.45}, "sites": [["Ba", "4i", 0.2433, 0, 0.7038], ["Au", "4i", 0.2444, 0, 0.087], ["Au", "8j", 0.0062, 0.2523, 0.7819], ["Zn", "2a", 0, 0, 0], ["Bi", "2d", 0, 0.5, 0.5]], "relaxed_in": "r²SCAN", "starting_structure": "a calculated one from the Alexandria database"}, "ground_state": {"method": "r²SCAN", "program": "dft", "energy_above_hull_meV_per_atom": 121, "magnetic_order": "none"}, "notes_on_the_results": {"notes": ["The plasma frequency is 4.21 eV along c, 3.53 along b and 2.01 normal to the bc plane, with a root mean square of 3.38. On their own k-mesh, these sums have 0.32 states per eV and atom at the Fermi level.", "The resistivity times λ is 19.3 × 10⁻¹⁶ Ω m² at 3° from c, 27.3 along b and 57.9 at 3° from the normal to the bc plane, with a harmonic mean of 28.4."]}, "run_times": {"this_property": ["r²SCAN single point with band energies, 8 runs (10 atoms, 160 k-points): from 19 s (bands at 86 k-points) to 57 s (bands at 320 k-points) on 16 vCPUs (Intel Xeon), summing to 5.6 min.", "BoltzTraP2, band interpolation and Boltzmann transport, 4 runs (10 atoms, 4 bands): from 3 s (86 irreducible k-points) to 14 s (1,707 irreducible k-points) on 4 vCPUs (Intel Xeon), summing to 25 s.", "Together these used 92 vCPU-minutes."]}}